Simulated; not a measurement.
{"formula": "Na2Ce2NpS6", "space_group": "C2/m", "property": "effective masses", "method": {"name": "r²SCAN+rVV10 without spin–orbit coupling or phonons, as the bare bands' conductivity masses, averaged over each edge's carriers at 300 K", "program": "The DFT code and BoltzTraP2 26.3.1"}, "notes": ["A carrier's mass is the harmonic mean over directions.", "The distance to the next band is the least at one k-point, among the states within 0.1 eV of the edge.", "A density-of-states mass is that of one band with both spins which would hold as many carriers.", "The moments are held in their order, which a real crystal may have lost at 300 K. Another order, even of nearly the same energy, can halve or double a heavy mass.", "Values are capped at 50 mₑ. A heavier mass is only rough, and the interpolation's noise can make it far too light.", "In reality an actinide's 5f bands are much changed by spin–orbit coupling and by correlation, which are left out, so the figures for any edge that is made of them are only a rough guide.", "Coordinates of k are in the reciprocal axes of the conventional cell.", "The remaining notes are on the crystal's structure and ground state.", "r²SCAN leaves the 4f electron of trivalent Ce at the Fermi level, which can make an insulator a metal. A partly filled 4f shell has several states in r²SCAN, and a calculation can end in one that is up to 0.1 eV per atom above the lowest.", "A partly filled 5f shell has several states in r²SCAN, and a calculation can end in one that is up to 0.1 eV per atom above the lowest, with another gap and another ranking of the magnetic orders.", "The ground state's moments on neptunium are the spins alone, without the orbital moments that spin–orbit coupling brings. The real moments on neptunium, and their order, may be quite different, or they may vanish.", "r²SCAN puts the filled 5f levels of neptunium too high and the empty ones too low, so the real gap may be much wider than r²SCAN's.", "The ground state's two gaps alone don't show whether spin–orbit coupling has inverted the bands.", "r²SCAN+rVV10 can choose the wrong magnetic order, or give one to a crystal that really has none."], "caution": "Some of these results are doubtful; see the notes after them.", "values": {"electron_mass_mₑ": 19, "electron_masses_by_direction_mₑ": {"along b": 10, "at 7° from a": 21, "at 7° from the normal to the ab plane": "over 50"}, "electron_density_of_states_mass_mₑ": 15, "effective_density_of_conduction_states_at_300_K_per_cm3": 1.5e+21, "conduction_bottom_at": "near k = (0.14, 0.45, −0.37)", "distance_to_the_next_conduction_band_of_its_spin_eV": 0.0, "distance_to_the_conduction_bottom_of_the_other_spin_eV": 0.7, "hole_mass_mₑ": 23, "hole_masses_by_direction_mₑ": {"along b": 15, "at 2° from a": 17, "at 2° from the normal to the ab plane": "over 50"}, "hole_density_of_states_mass_mₑ": 11, "effective_density_of_valence_states_at_300_K_per_cm3": 8.8e+20, "valence_top_at": "Γ", "distance_to_the_next_valence_band_of_its_spin_eV": 0.0, "distance_to_the_valence_top_of_the_other_spin_eV": 1.94}, "structure": {"cell": {"a": 7.173, "b": 12.292, "c": 6.889, "beta": 110.09}, "sites": [["Na", "4g", 0, 0.1693, 0], ["Ce", "4h", 0, 0.3354, 0.5], ["Np", "2c", 0, 0, 0.5], ["S", "4i", 0.2374, 0, 0.2705], ["S", "8j", 0.2338, 0.1632, 0.7281]], "relaxed_in": "r²SCAN+rVV10", "starting_structure": "a calculated one from the Alexandria database"}, "ground_state": {"method": "r²SCAN+rVV10", "program": "dft", "energy_above_hull_meV_per_atom": 63, "magnetic_order": "ferromagnetic", "kind_of_order_is_decided_in_this_method": false}, "notes_on_the_results": {"notes": ["Electrons, whose edge lies at a point near k = (0.14, 0.45, −0.37): 10.4 mₑ along b, 21.3 at 7° from a and 67 at 7° from the normal to the ab plane, with a harmonic mean of 19.0. Their density-of-states mass, that of one band with both spins which would hold as many carriers as all their valleys do, is 15.4 mₑ. At the edge's own wavevector, the next band of its spin lies 0.04 eV higher. Among the states within 0.1 eV of the edge, that vertical distance falls to zero. The other spin's edge lies about 0.70 eV higher.", "Holes, whose edge lies at Γ: 15.4 mₑ along b, 16.6 at 2° from a and 230 at 2° from the normal to the ab plane, with a harmonic mean of 23.1. Their density-of-states mass, that of one band with both spins which would hold as many carriers as all their valleys do, is 10.7 mₑ. At the edge's own wavevector, the next band of its spin lies 0.11 eV lower. Among the states within 0.1 eV of the edge, that vertical distance falls to zero. The other spin's edge lies about 1.94 eV lower.", "HSE06 puts the conduction bottom at zone-boundary point k = (0, 1, 0.5), so the electrons' masses may differ from these.", "The gap of these bands, 0.13 eV, is well under HSE06's, 2.26, so their edges may be other states than the real ones, or have other shapes.", "The conduction band may be cerium's 4f, which r²SCAN misplaces.", "The remaining notes are on the crystal's structure and ground state.", "The magnetic order is undecided, since the lowest states are too close to rank with confidence."], "on_the_method": {"known_error": "We have no test on magnets or on bands as narrow as its electrons' and holes', whose masses depend strongly on the functional, and whose real carriers often hop as small polarons."}}, "run_times": {"this_property": ["r²SCAN+rVV10 single point with band energies, 5 runs (11 atoms, 162 k-points, spin-polarised): from 2.0 min (bands at 1 k-point) to 4.0 min (bands at 320 k-points) on 16 vCPUs, summing to 14 min.", "BoltzTraP2, band interpolation and Boltzmann transport (11 atoms, 6 bands, 321 irreducible k-points): 5 s on 4 vCPUs (Intel Xeon).", "Together these used 3.6 vCPU-hours."]}}